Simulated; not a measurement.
{"material": "amorphous Be₂Ga₂O₅ on 4H-SiC", "family": "amorphous insulators on GaN and silicon carbide", "design": {"channel": "4H-SiC", "host": "Be", "guest": "Ga", "share": 0.5, "nitrogen": 0}, "what": "one cell of amorphous Be₂Ga₂O₅", "formula": "Be30Ga30O75", "method": "Quenched from the melt with the learned potential PET-MAD, which also gave the vibrations, and relaxed with its cell in r²SCAN (our DFT code). The gap with vibrations is from one snapshot, so its difference from the gap at rest is noisy. A gap is at Γ. It passes over one filled level for every 20 anions, and up to as many empty ones that are spread over fewer than ten atoms. The optical permittivity is from r²SCAN in VASP.", "check_against_measurements": {"summary": "Barriers for holes were compared with 18 photoemission values from three groups, mostly of simple oxides on GaN. A change of insulator within one group's values was 0.63 eV off, against 1.03 eV for predicting no change, but among the metal oxides alone it was hardly better than predicting no change. Barriers for electrons failed the same check (1.6 eV off, no better than no change), and oxynitrides, the interface's own dipole and the other properties are unchecked.", "properties": {"barrier for holes": {"bar": "missed, with an error in a change of 0.63 eV, where 0.5 was allowed and predicting no change gives 1.03", "least_change_taken_as_resolved": "0.65 eV"}}, "failed": {"barrier for electrons": "an error in a change of 1.63 eV, against a bar of 0.50 and 1.60 for predicting no change"}}, "known_limit": "Against 12 measured cases on GaN and SiC, ten of this method's conduction edges were within about 0.8 eV, as often high as low. MgO's was about 3 eV too low, and that of an oxide of Al and Ti 1.5 eV too high. So a change in the barrier for electrons between insulators was no better than predicting none.", "caveats": ["By our own rule, a cell is partly crystallised if its cations' strongest Bragg peak is over half a perfect crystal's. Glassy ones have 0.15 to 0.4 of it, and some lie between.", "The hybrid's gaps of these glasses can miss those of real films by about 2 eV either way. Silica's is 9.9 eV against a measured 8.9 (Afanas'ev and Stesmans, 2000), and MgO's barriers on GaN are 2.3 eV for holes and 0.1 for electrons, against a measured 1.2 and 2.8 (Supardan and colleagues, 2019)."], "quench_ps": 14.7, "partly_crystallised": false, "density_g_cm3": 3.792, "optical_permittivity_zz": 2.903, "gap_ev": {"r2scan": 3.286, "hse06": 4.453, "dielectric_dependent_pbe0": 6.155, "dielectric_dependent_pbe0_with_vibrations": 5.922}, "cations": {"Be": {"anions_around": 3.5, "median_bond_angstrom": 1.597}, "Ga": {"anions_around": 4.2, "median_bond_angstrom": 1.871}}, "largest_force_left_ev_angstrom": 0.043, "structure_from_learned_potential": {"lattice_angstrom": [[11.585, 0.0, 0.0], [0.0, 11.585, 0.0], [0.0, 0.0, 11.585]], "sites_fractional": [["O", 0.176, 0.3585, 0.5484], ["O", 0.2904, 0.0574, 0.5156], ["Ga", 0.9805, 0.7661, 0.8134], ["O", 0.1492, 0.7454, 0.3251], ["O", 0.0554, 0.0408, 0.8771], ["Ga", 0.2915, 0.3767, 0.0385], ["O", 0.5378, 0.749, 0.3629], ["Be", 0.0597, 0.1168, 0.7559], ["Be", 0.5712, 0.0304, 0.0043], ["O", 0.9517, 0.3506, 0.4284], ["O", 0.3263, 0.6859, 0.8016], ["Be", 0.8462, 0.6572, 0.6721], ["Be", 0.3523, 0.1393, 0.9935], ["Ga", 0.3465, 0.1036, 0.6533], ["O", 0.5893, 0.3683, 0.9506], ["O", 0.6208, 0.6016, 0.509], ["Ga", 0.9311, 0.2743, 0.8589], ["Ga", 0.8853, 0.1764, 0.105], ["O", 0.3867, 0.9346, 0.3265], ["Be", 0.9968, 0.962, 0.1396], ["O", 0.9762, 0.9865, 0.2799], ["O", 0.163, 0.6196, 0.1383], ["Ga", 0.8935, 0.5344, 0.9162], ["O", 0.3554, 0.2523, 0.7108], ["Be", 0.1989, 0.3563, 0.2276], ["O", 0.1579, 0.6208, 0.5485], ["O", 0.2116, 0.0833, 0.3044], ["O", 0.7205, 0.4379, 0.1264], ["O", 0.4561, 0.0641, 0.9513], ["Be", 0.1928, 0.6353, 0.2681], ["O", 0.6064, 0.7747, 0.1381], ["O", 0.6649, 0.0366, 0.9129], ["O", 0.0099, 0.8217, 0.1537], ["Be", 0.0337, 0.3877, 0.0639], ["O", 0.8718, 0.9168, 0.5461], ["O", 0.6253, 0.4006, 0.6223], ["Be", 0.1921, 0.014, 0.8394], ["Ga", 0.4782, 0.7067, 0.0735], ["Be", 0.9761, 0.8263, 0.5234], ["Ga", 0.4807, 0.2936, 0.8426], ["O", 0.8344, 0.5336, 0.6083], ["Ga", 0.8001, 0.8852, 0.6886], ["O", 0.3086, 0.5222, 0.9918], ["Ga", 0.4591, 0.0292, 0.2272], ["Be", 0.9024, 0.4663, 0.7005], ["O", 0.7316, 0.8795, 0.2807], ["Ga", 0.4046, 0.9444, 0.861], ["Be", 0.3801, 0.5103, 0.2574], ["Be", 0.6537, 0.8969, 0.1719], ["O", 0.7175, 0.3754, 0.3922], ["Ga", 0.8443, 0.0891, 0.5907], ["O", 0.156, 0.341, 0.1024], ["Ga", 0.4872, 0.7086, 0.8288], ["Ga", 0.8254, 0.2577, 0.4316], ["Be", 0.0548, 0.6135, 0.6296], ["O", 0.3785, 0.2731, 0.9634], ["Be", 0.0305, 0.8056, 0.2909], ["O", 0.8142, 0.0972, 0.4294], ["O", 0.7471, 0.5911, 0.288], ["O", 0.7439, 0.7448, 0.6512], ["Ga", 0.2399, 0.4941, 0.4918], ["O", 0.5428, 0.6474, 0.6975], ["O", 0.4376, 0.1449, 0.3424], ["O", 0.0274, 0.511, 0.7112], ["O", 0.4597, 0.4571, 0.8027], ["O", 0.8893, 0.8953, 0.8216], ["Ga", 0.7214, 0.4775, 0.5141], ["Ga", 0.2017, 0.7605, 0.474], ["Be", 0.0831, 0.2978, 0.4566], ["Be", 0.1238, 0.083, 0.9871], ["O", 0.5699, 0.3035, 0.1845], ["O", 0.9419, 0.7952, 0.3921], ["Ga", 0.1241, 0.036, 0.5611], ["Be", 0.9218, 0.0176, 0.9039], ["O", 0.2134, 0.4338, 0.7941], ["O", 0.8523, 0.4082, 0.8145], ["O", 0.1935, 0.074, 0.7107], ["O", 0.1147, 0.0447, 0.1114], ["O", 0.1275, 0.3237, 0.3267], ["Ga", 0.8531, 0.9364, 0.3743], ["Be", 0.2249, 0.0773, 0.176], ["O", 0.241, 0.1021, 0.933], ["O", 0.5224, 0.8453, 0.8868], ["O", 0.1099, 0.8779, 0.5326], ["O", 0.9407, 0.2169, 0.249], ["Ga", 0.6054, 0.0621, 0.7676], ["Be", 0.6573, 0.324, 0.0666], ["Be", 0.2871, 0.6308, 0.0804], ["Ga", 0.4714, 0.6174, 0.4348], ["O", 0.1003, 0.7343, 0.9133], ["O", 0.8522, 0.1367, 0.8542], ["O", 0.7133, 0.0144, 0.6654], ["Ga", 0.6726, 0.7277, 0.2841], ["Ga", 0.5054, 0.4966, 0.6513], ["O", 0.9856, 0.067, 0.6574], ["O", 0.5833, 0.0033, 0.1355], ["Be", 0.5475, 0.4866, 0.9215], ["O", 0.3908, 0.6158, 0.1726], ["Ga", 0.0553, 0.1194, 0.3172], ["O", 0.066, 0.1577, 0.4712], ["O", 0.5942, 0.2209, 0.7531], ["Ga", 0.6332, 0.4337, 0.2638], ["Ga", 0.8435, 0.5275, 0.1742], ["O", 0.359, 0.7464, 0.4657], ["O", 0.9672, 0.2776, 0.0118], ["O", 0.3281, 0.7493, 0.0166], ["O", 0.9758, 0.7259, 0.6443], ["Ga", 0.2025, 0.3073, 0.699], ["O", 0.4994, 0.4976, 0.3264], ["Be", 0.6733, 0.2834, 0.6619], ["O", 0.7383, 0.211, 0.047], ["Ga", 0.431, 0.2541, 0.2307], ["Be", 0.4273, 0.8231, 0.3802], ["O", 0.9028, 0.0238, 0.0491], ["O", 0.2578, 0.8954, 0.8449], ["Be", 0.3213, 0.0622, 0.3849], ["Ga", 0.0455, 0.6976, 0.0659], ["O", 0.7846, 0.2441, 0.598], ["O", 0.3929, 0.5149, 0.5436], ["O", 0.2655, 0.5416, 0.3402], ["O", 0.8953, 0.6217, 0.0528], ["O", 0.3363, 0.3785, 0.2056], ["O", 0.971, 0.4374, 0.188], ["O", 0.0641, 0.2555, 0.7672], ["O", 0.0395, 0.4738, 0.9439], ["O", 0.3514, 0.1241, 0.1364], ["Be", 0.992, 0.3477, 0.2915], ["Be", 0.0896, 0.4706, 0.8218], ["O", 0.8668, 0.6498, 0.8139], ["Be", 0.7502, 0.1334, 0.9399], ["Be", 0.2522, 0.77, 0.8994], ["Be", 0.6377, 0.6823, 0.6145], ["O", 0.5378, 0.614, 0.9512], ["Ga", 0.3189, 0.5361, 0.8374], ["O", 0.4584, 0.0129, 0.7204]]}, "structure_after_r2scan": {"lattice_angstrom": [[11.541, 0.097, -0.134], [0.097, 11.683, -0.034], [-0.134, -0.034, 11.571]], "sites_fractional": [["O", 0.1755, 0.3607, 0.5486], ["O", 0.2913, 0.0548, 0.515], ["Ga", 0.9799, 0.7679, 0.812], ["O", 0.1502, 0.7455, 0.3257], ["O", 0.055, 0.0425, 0.8736], ["Ga", 0.2904, 0.3759, 0.0384], ["O", 0.5374, 0.7467, 0.3636], ["Be", 0.0599, 0.1175, 0.7527], ["Be", 0.5726, 0.0303, 0.0031], ["O", 0.9519, 0.3492, 0.4268], ["O", 0.3249, 0.6846, 0.8041], ["Be", 0.8457, 0.6596, 0.6709], ["Be", 0.3528, 0.1396, 0.9934], ["Ga", 0.3451, 0.1039, 0.6535], ["O", 0.5872, 0.3661, 0.9519], ["O", 0.6179, 0.6011, 0.5133], ["Ga", 0.9291, 0.2753, 0.8554], ["Ga", 0.8888, 0.1773, 0.1014], ["O", 0.3922, 0.9358, 0.3278], ["Be", 0.9982, 0.9627, 0.1377], ["O", 0.977, 0.9881, 0.2781], ["O", 0.1619, 0.6195, 0.1389], ["Ga", 0.8931, 0.5376, 0.9146], ["O", 0.3525, 0.251, 0.7124], ["Be", 0.1996, 0.3555, 0.2284], ["O", 0.1572, 0.6212, 0.5485], ["O", 0.2152, 0.0837, 0.3027], ["O", 0.7182, 0.4373, 0.1285], ["O", 0.4561, 0.0646, 0.9495], ["Be", 0.1931, 0.6352, 0.269], ["O", 0.6049, 0.7714, 0.14], ["O", 0.6653, 0.0388, 0.9117], ["O", 0.0099, 0.8232, 0.1521], ["Be", 0.0326, 0.3875, 0.0635], ["O", 0.8694, 0.9163, 0.5436], ["O", 0.6268, 0.4021, 0.6246], ["Be", 0.1931, 0.0141, 0.8395], ["Ga", 0.4763, 0.7009, 0.0791], ["Be", 0.9762, 0.8274, 0.5224], ["Ga", 0.4784, 0.2928, 0.8424], ["O", 0.8342, 0.5364, 0.6082], ["Ga", 0.7977, 0.886, 0.6838], ["O", 0.3079, 0.5205, 0.9937], ["Ga", 0.4632, 0.0291, 0.2296], ["Be", 0.9038, 0.4693, 0.7002], ["O", 0.7307, 0.8783, 0.2816], ["Ga", 0.4068, 0.9444, 0.8589], ["Be", 0.379, 0.5069, 0.2597], ["Be", 0.6524, 0.8924, 0.171], ["O", 0.716, 0.3753, 0.3948], ["Ga", 0.841, 0.0884, 0.589], ["O", 0.1562, 0.3408, 0.1026], ["Ga", 0.4867, 0.7069, 0.8333], ["Ga", 0.8265, 0.2583, 0.4334], ["Be", 0.0553, 0.6149, 0.6297], ["O", 0.3769, 0.272, 0.9629], ["Be", 0.0316, 0.8068, 0.2894], ["O", 0.815, 0.0992, 0.4264], ["O", 0.7483, 0.5913, 0.289], ["O", 0.7415, 0.7469, 0.6487], ["Ga", 0.2393, 0.4939, 0.4921], ["O", 0.5461, 0.6451, 0.7042], ["O", 0.4421, 0.1446, 0.344], ["O", 0.0289, 0.5142, 0.7122], ["O", 0.4582, 0.4562, 0.803], ["O", 0.889, 0.8979, 0.8181], ["Ga", 0.7194, 0.4773, 0.5162], ["Ga", 0.202, 0.7596, 0.4764], ["Be", 0.0854, 0.2978, 0.4553], ["Be", 0.1235, 0.0819, 0.986], ["O", 0.571, 0.3021, 0.1853], ["O", 0.9437, 0.7984, 0.3895], ["Ga", 0.1242, 0.0352, 0.5597], ["Be", 0.9213, 0.0194, 0.8994], ["O", 0.2135, 0.432, 0.7983], ["O", 0.8531, 0.412, 0.8115], ["O", 0.1945, 0.0724, 0.7106], ["O", 0.1164, 0.0437, 0.1102], ["O", 0.129, 0.3236, 0.3269], ["Ga", 0.8544, 0.9393, 0.3711], ["Be", 0.2279, 0.0771, 0.1746], ["O", 0.2398, 0.1025, 0.934], ["O", 0.5232, 0.8435, 0.8873], ["O", 0.1097, 0.8775, 0.5345], ["O", 0.9447, 0.217, 0.2456], ["Ga", 0.6055, 0.0647, 0.7651], ["Be", 0.6568, 0.323, 0.0679], ["Be", 0.2854, 0.6282, 0.0818], ["Ga", 0.4701, 0.6172, 0.435], ["O", 0.1002, 0.7354, 0.9142], ["O", 0.8493, 0.1396, 0.8511], ["O", 0.711, 0.0163, 0.6617], ["Ga", 0.6731, 0.7277, 0.288], ["Ga", 0.5062, 0.498, 0.6542], ["O", 0.9858, 0.0682, 0.6529], ["O", 0.5835, 0.0, 0.1342], ["Be", 0.5455, 0.484, 0.9225], ["O", 0.3892, 0.6126, 0.1765], ["Ga", 0.0584, 0.1188, 0.3153], ["O", 0.0701, 0.1585, 0.4696], ["O", 0.593, 0.2222, 0.7508], ["Ga", 0.6326, 0.4328, 0.2646], ["Ga", 0.8414, 0.5277, 0.1736], ["O", 0.3602, 0.7477, 0.4666], ["O", 0.9662, 0.2793, 0.009], ["O", 0.3262, 0.7452, 0.0198], ["O", 0.9752, 0.7267, 0.6437], ["Ga", 0.1994, 0.309, 0.6998], ["O", 0.4993, 0.4952, 0.3296], ["Be", 0.6725, 0.2838, 0.6618], ["O", 0.7389, 0.2119, 0.046], ["Ga", 0.434, 0.2529, 0.2324], ["Be", 0.4287, 0.8232, 0.3822], ["O", 0.9052, 0.0257, 0.0446], ["O", 0.2591, 0.8954, 0.8482], ["Be", 0.3245, 0.0604, 0.3857], ["Ga", 0.0438, 0.6984, 0.0651], ["O", 0.7833, 0.2431, 0.5977], ["O", 0.3925, 0.5166, 0.5445], ["O", 0.2644, 0.5401, 0.341], ["O", 0.893, 0.6217, 0.0532], ["O", 0.3368, 0.3772, 0.2078], ["O", 0.9697, 0.4359, 0.1871], ["O", 0.0623, 0.255, 0.7645], ["O", 0.0393, 0.4747, 0.945], ["O", 0.3534, 0.1236, 0.1365], ["Be", 0.992, 0.3459, 0.2897], ["Be", 0.0904, 0.4727, 0.8245], ["O", 0.8674, 0.6533, 0.8131], ["Be", 0.7496, 0.1355, 0.9381], ["Be", 0.2522, 0.7706, 0.9017], ["Be", 0.6354, 0.6816, 0.6183], ["O", 0.5357, 0.6101, 0.9553], ["Ga", 0.3184, 0.5361, 0.8395], ["O", 0.4591, 0.0121, 0.7197]]}, "run_times": ["r²SCAN and HSE06 on the channel's crystal in our DFT code (8 atoms): 8 s on 16 vCPUs (Intel Xeon).", "melt, quench and vibrations of the glass with PET-MAD, 6 runs (135 atoms): 3,420 to 3,479 s each on 4 vCPUs (AMD EPYC).", "r²SCAN relaxation of the glass in our DFT code, 6 runs (135 atoms): 154 to 451 s each on 16 vCPUs (AMD EPYC).", "levels of the glass in our DFT code, once with HSE06 and twice with dielectric-dependent PBE0, 6 runs (135 atoms): 289 to 646 s each on 16 vCPUs (AMD EPYC, Intel Xeon).", "melt and quench of the insulator on the channel with PET-MAD, 10 runs (306 atoms): 882 to 3,652 s each on 16 vCPUs (AMD EPYC, Intel Xeon).", "r²SCAN relaxation of the stack in our DFT code, 10 runs (402 atoms): 173 to 358 s each on 16 vCPUs (AMD EPYC, Intel Xeon)."]}